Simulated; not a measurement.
{"formula": "MnPd6Cu2", "space_group": "C2/m", "property": "plasma frequency and Fermi velocity", "method": {"name": "r²SCAN", "program": "The DFT code and BoltzTraP2 26.3.1", "known_error": "In our tests on 28 metals, its plasma frequencies missed the measured ones by 13% in the median and were mostly too high, most of all in the magnets Fe and FeSn, at 1.7 and 2.6 times the measured."}, "notes": ["BoltzTraP2 interpolated the bands from 14180 irreducible k-points. The sums over the Fermi surface are at 300 K, without spin–orbit coupling. The plasma frequency is Drude's, unscreened. All electrons are taken to have one mean free path λ, which isn't calculated. Correlations that make electrons heavier are left out.", "These are the figures of the magnetic order that is given, and can change much with that order.", "The remaining notes are on the crystal's structure and ground state.", "r²SCAN can give a metal moments that are too large, or that the real one lacks, and can choose the wrong order."], "structure": {"cell": {"a": 4.738, "b": 13.529, "c": 4.557, "beta": 117.53}, "sites": [["Mn", "2a", 0, 0, 0], ["Pd", "4i", 0.3184, 0, 0.6601], ["Pd", "8j", 0.1721, 0.3339, 0.8299], ["Cu", "4h", 0, 0.1667, 0.5]], "relaxed_in": "r²SCAN", "starting_structure": "a calculated one from the Alexandria database"}, "values": {"plasma_frequency_eV": 4.0, "rms_fermi_velocity_1e5_m_per_s": 3.68, "resistivity_times_mean_free_path_1e-16_ohm_m2": 13.3, "lowest_plasma_frequency_eV": 3.43, "highest_plasma_frequency_eV": 4.34, "resistivity_times_mean_free_path_along_best_axis_1e-16_ohm_m2": 11.6, "resistivity_times_mean_free_path_along_worst_axis_1e-16_ohm_m2": 16.4}, "ground_state": {"method": "r²SCAN", "program": "dft", "energy_above_hull_meV_per_atom": 87, "magnetic_order": "antiferromagnetic"}, "notes_on_the_results": {"notes": ["The plasma frequency is 4.34 eV at 5° from c, 4.16 at 5° from the normal to the bc plane and 3.43 along b, with a root mean square of 4.00. On their own k-mesh, these sums have 0.65 states per eV and atom at the Fermi level.", "The resistivity times λ is 11.6 × 10⁻¹⁶ Ω m² along [101], 12.8 at 4° from [10−1] and 16.4 along b, with a harmonic mean of 13.3.", "The remaining notes are on the crystal's structure and ground state.", "Another structure of this formula, one from Alexandria in space group C2/m too but with its atoms arranged differently, lies 62 meV per atom below the crystal."]}, "run_times": {"this_property": ["r²SCAN single point with band energies, 100 runs (18 atoms, 432 k-points, spin-polarised): from 61 s (bands at 248 k-points) to 6.3 min (bands at 249 k-points) on 16 vCPUs, summing to 4.2 h.", "BoltzTraP2, band interpolation and Boltzmann transport, 4 runs (18 atoms, 26 bands): from 12 s (667 irreducible k-points) to 30 s (1,775 irreducible k-points) on 4 vCPUs (AMD EPYC), summing to 72 s.", "BoltzTraP2, band interpolation and Boltzmann transport, 2 runs (18 atoms, 26 bands): 78 s (4,964 irreducible k-points) and 11 min (14,180 irreducible k-points) on 32 vCPUs.", "Together these used 73 vCPU-hours."]}}